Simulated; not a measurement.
{"formula": "CdO", "space_group": "Fm-3m", "property": "point defect", "of": {"defect": "C on O's site"}, "method": {"name": "r²SCAN supercell at one k-point, searched from several starting structures in PBEsol, relaxed in VASP, given its energies by single points in our DFT code, corrected for its size, and set against HSE06's band edges, with VASP's changes of energy in a larger supercell of 128 atoms", "program": "VASP 6.6.1 for the supercells' structures, with our DFT code for their energies, our DFT code for the band edges and the permittivity, and pydefect 0.10.1 for the correction", "known_error": "Twenty-four acceptors' levels were 0.26 eV from measured ones on average, and mostly too deep; formation energies were 0.5 eV off for Schottky and Frenkel pairs, nearly all in halides, and a like calculation of neutral oxygen vacancies was 0.8 eV off; those tests had no larger supercell and no host whose gap r²SCAN closes. All those tests but the oxygen vacancies' had VASP's energies for the supercells, and not our DFT code's. The cells weren't relaxed again in our DFT code, which would usually change the energies only slightly."}, "notes": ["The remaining notes are on the crystal's structure and ground state.", "The gap of an oxide of Zn, Cd, In or tetravalent Sn in r²SCAN is often half the real one."], "caution": "Some of these results are doubtful; see the notes after them.", "values": {"host_band_gap_eV": 0.9, "stable_charges": [4, 3], "further_charges_may_be_stable": true, "transition_levels": [{"charges": "+4/+3", "above_valence_band_eV": null, "below_conduction_band_eV": null}], "formation_energy_with_fermi_level_at_valence_band_top_eV": {"+4": -0.75, "+3": null}, "formation_energy_with_fermi_level_in_mid_gap_eV": null, "growth_for_these_energies": {"favours_the_defect": "most", "chemical_potentials_from_elements_at_0_K_eV": {"C": 0.0, "O": -2.51}, "in_equilibrium_with": ["elemental C", "elemental Cd"]}}, "structure": {"cell": {"a": 4.706}, "sites": [["Cd", "4a", 0, 0, 0], ["O", "4b", 0.5, 0.5, 0.5]], "relaxed_in": "r²SCAN", "starting_structure": "a measured one from the Crystallography Open Database"}, "ground_state": {"method": "r²SCAN", "program": "our DFT code", "energy_above_hull_meV_per_atom": 0, "magnetic_order": "none"}, "notes_on_the_results": {"notes": ["Charges from +4 to −2 were calculated, in a supercell of 54 atoms whose images lie 10.0 Å apart. There, at one mean-value k-point, away from Γ, VASP relaxed 26 defect structures with PBEsol, and then, with r²SCAN, the best at each charge that the defect held. A relaxation stops, often at its first step in the second functional, once it is predicted to gain under 4 meV more in the first or 8 meV in the second, and that gain is counted. One that runs out of steps may have up to 50 meV left. The size correction (after Kumagai and Oba) uses a static permittivity of 17.4. That permittivity may not be converged.", "Aligned by the mean electrostatic potential, HSE06's valence-band top lies 0.71 eV below r²SCAN's, and its conduction-band bottom 0.13 eV above r²SCAN's, whose gap is 0.06 eV with the supercell's settings. Unless it is said below, a deep level stays put while those edges move, so its depth changes by that edge's shift.", "The formation energies and levels are from single points in our DFT code with r²SCAN, at the same k-point, on the structures that VASP relaxed: the perfect cell's and the defect's at charges of +4, +3, +2, +1, 0, −1 and −2. The elements' energies are our DFT code's too, as the chemical potentials are. The structures, the spins, the orbitals that decide which states count, the trapped electron's binding, the band masses and the changes in the larger supercell are VASP's. So are r²SCAN's own gap and band edges above.", "With r²SCAN, VASP also relaxed the states that are stable or nearly so in a larger supercell, of 128 atoms whose images lie 13.3 Å apart, and corrected them likewise. That changed their energies by −0.13 eV at +4. The results include those changes, while the structures and any other state's energy are the first cell's. Counting from the valence-band top, the first cell alone gave (+4/+3) not settled; (+3/+2) not settled; (+2/+1) not settled; (+1/0) not settled. A still larger cell might move the formation energy by up to as much again, either way.", "The level (+4/+3) isn't settled: at a charge of +3, the search for a trapped electron found only one that has at most a quarter of its orbital on any one atom, and whose depth this method can't give. Such a carrier can still be a small polaron that one atom shares with its neighbours. By r²SCAN or r²SCAN+rVV10, with the self-interaction taken out, most that we examined had over two thirds of their orbital on seven atoms. It isn't known whether the defect can turn negative.", "At a charge of +4, it has 1 O at 1.18 Å and 2 Cd at 2.20 Å, where O had 6 Cd at 2.35 Å (of which 4 Cd are now 3.49 to 4.54 Å away), and lies 2.5 Å off the site.", "These further numbers aren't settled. A state at a charge of +3 isn't counted, since a carrier might trap itself more deeply. If it is counted, then by r²SCAN's own states, at +4, +3, +2, +1, 0, −1 and −2, (+4/+3) lies 0.34 eV inside the conduction band, (+3/+2) lies 0.45 eV inside the conduction band, (+1/0) lies 0.50 eV inside the conduction band and (+2/+1) lies 0.54 eV inside the conduction band. At a charge of +3 the search for a trapped electron found one that is bound by 0.31 eV, but only 24% of it lies on its leading atom. The distortion that traps the electron costs 0.55 eV, so that its light would peak at 0.04 eV.", "Whether a charge more negative than +3 is stable isn't known, since that turns on an energy that this method can't give.", "These numbers aren't settled, and are only for information. With the Fermi level at the valence-band top, the formation energy came out at 0.04 eV or less at a charge of +3, 0.88 eV or less at +2, 1.76 eV or less at +1, 2.65 eV or less at 0, 6.50 eV at −1 and 8.79 eV at −2. A bound isn't a run's energy, but that of the next charge with a weakly bound carrier added. In mid-gap the formation energy came out at 1.05 eV.", "O₂ is taken as no richer than at 1000 K and 1 bar, and all else is at 0 K. With the Fermi level less than 0.19 eV above the valence-band top its energy is below zero, so it would form until it had pushed the Fermi level back.", "The size correction reaches 2.1 eV in the first supercell, so the energy at a charge of +4 is less sure. No charge more positive than +4 was calculated, though it may reach one, so a level may be missing, and the formation energy too high. At a charge of +4 it has moved so far that it is really an interstitial beside a vacancy. Only the nearest neighbours are listed, so longer bonds may be left out.", "The remaining notes are on the crystal's structure and ground state.", "Learned potentials relaxed some other structures of this formula and put them higher, and DFT didn't calculate them, so one may still be lower."]}, "run_times": {"this_property": ["Our DFT code, r²SCAN single point, 10 runs: from 4 s (2 atoms, 7×7×7 k-mesh) to 48 s (54 atoms, 1 k-point, spin-polarised, charged cell) on 4 vCPUs, summing to 4.6 min.", "Our DFT code, r²SCAN single point with band energies, 3 runs (2 atoms): from 6 s (10×10×10 k-mesh, bands at 5 k-points) to 7 s (10×10×10 k-mesh, bands at 146 k-points) on 4 vCPUs (Intel Xeon), summing to 19 s.", "Our DFT code, HSE06 single point (2 atoms, 8×8×8 k-mesh): 4 s on 16 vCPUs (AMD EPYC).", "Our DFT code, r²SCAN DFPT Γ-point phonons, permittivity and Born charges with their ground state (2 atoms, 10×10×10 k-mesh, further k-points of its own for the field's response): 27 s on 4 vCPUs (Intel Xeon).", "pydefect, finite-size charge corrections, 33 runs: 2 to 3 s each on 4 vCPUs, summing to 69 s.", "Its runs, timed or not, include those on the perfect crystal, and any on an element, but not those behind its hull of competing phases."]}}